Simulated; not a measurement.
{"formula": "AcAgF4", "space_group": "P4/mmm", "property": "band gap", "method": {"name": "HSE06, without phonons or spin–orbit coupling, but for the values that name the coupling", "program": "dft"}, "notes": ["The change that spin–orbit coupling makes to the gap is from HSE06 made self-consistent with it."], "values": {"band_gap_eV": 4.64, "gap_type": "direct", "valence_top_at": "Γ", "conduction_bottom_at": "Γ", "least_direct_gap_eV": 4.64, "band_gap_with_spin_orbit_eV": 4.46, "gap_type_with_spin_orbit": "indirect, but nearly direct", "least_direct_gap_with_spin_orbit_eV": 4.48}, "structure": {"cell": {"a": 4.206, "c": 5.75}, "sites": [["Ag", "1a", 0, 0, 0], ["Ac", "1d", 0.5, 0.5, 0.5], ["F", "4i", 0, 0.5, 0.2614]], "relaxed_in": "r²SCAN", "starting_structure": "a calculated one from the Alexandria database"}, "ground_state": {"method": "r²SCAN", "program": "dft", "energy_above_hull_meV_per_atom": 84, "band_gap_eV": 3.09, "band_gap_with_spin_orbit_eV": 2.92, "magnetic_order": "none"}, "notes_on_the_results": {"notes": ["The valence bands are as high at X, to within 0.01 eV.", "The remaining notes are on the crystal's structure and ground state.", "The crystal's relaxation began in space group C2/m with 6 atoms in the primitive cell, and ended within 0.03 Å of the higher symmetry of space group P4/mmm."], "on_the_method": {"known_error": "In our tests on ten ionic halides to which it gave 4 to 6 eV, HSE06 was 1.1 to 2.6 eV narrower than the measured band gap."}}, "run_times": {"this_property": ["HSE06 single point with band energies (6 atoms, 75 k-points, bands at 7 k-points): 13 s on 16 vCPUs (Intel Xeon).", "HSE06 single point (6 atoms, 32 k-points): 11 s on 16 vCPUs (Intel Xeon).", "HSE06+SOC single point (6 atoms, 32 k-points): 88 s on 16 vCPUs (Intel Xeon).", "Together these used 30 vCPU-minutes."]}}